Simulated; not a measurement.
{"formula": "Cu2Sb", "space_group": "P4/nmm", "property": "relaxed structure and ground state", "method": {"name": "LDA", "program": "dft", "in_general": "The crystal is relaxed with density functional theory in a plane-wave PAW code, using LDA, the local density approximation, with spin. DFT starts from a learned potential's guess (PET-MAD or PET-OMat) where that lies near the starting structure, and from the starting structure too where the guess goes far. A few collinear magnetic orders are tried wherever a moment survives, and the relaxation keeps the starting symmetry unless such an order lowers it. All this is at 0 K, for perfectly ordered crystals, without zero-point energy, spin–orbit coupling, a Hubbard U or long-range dispersion forces.", "caveats": ["Its PAW files were made for PBE, and in tests two programs' LDA formation energies typically differed by 0.01 eV per atom, and by 0.02 in oxides."]}, "structure": {"origin_choice": 2, "cell": {"a": 3.923, "c": 5.953}, "sites": [["Cu", "2a", 0.75, 0.25, 0], ["Cu", "2c", 0.25, 0.25, 0.2626], ["Sb", "2c", 0.25, 0.25, 0.6976]], "relaxed_in": "LDA", "starting_structure": "a measured one from the Crystallography Open Database", "before_relaxation": {"space_group": "P4/nmm", "origin_choice": 2, "cell": {"a": 4.001, "c": 6.104}, "sites": [["Cu", "2a", 0.75, 0.25, 0], ["Cu", "2c", 0.25, 0.25, 0.27], ["Sb", "2c", 0.25, 0.25, 0.7]]}}, "values": {"volume_Å3_per_atom": 15.27, "density_g_per_cm3": 9.02, "formation_energy_eV_per_atom": 0.016, "band_gap_eV": 0.0, "magnetic_order": "none"}, "measured": ["Measured at an unlisted temperature: a = 4.001 Å and c = 6.104 Å (Zeitschrift für Kristallographie 171, 23, 1985; COD 9008317). The relaxed volume is 6.2% smaller. In the measured cell, the relaxed fractional coordinates put every atom within 0.05 Å of its measured place."], "notes_on_the_results": {"notes": ["Relaxed Cu₂Sb: space group P4/nmm, 6 atoms in the primitive cell, 15.27 Å³ per atom, 9.02 g/cm³", "Neighbours: Cu1 has 8 Cu (4 at 2.51 and 4 at 2.77 Å) and 4 Sb at 2.66 Å [cuboctahedron]. Cu2 has 4 Cu at 2.51 Å and 5 Sb (1 at 2.59 and 4 at 2.78 Å). Sb has 9 Cu (1 at 2.59, 4 at 2.66 and 4 at 2.78 Å). The shortest Sb–Sb distance is 3.64 Å.", "Formation energy: 0.016 eV per atom, from fcc Cu (space group Fm-3m) and rhombohedral Sb (space group R-3m).", "Magnetism: no moments. No lower state came from starting with parallel spins.", "Band gap (LDA): none, so it is a metal. The density of states at the Fermi level, averaged over about 0.1 eV, is 0.27 per eV per atom."]}, "run_times": {"this_calculation": ["LDA single point, 5 runs (6 atoms): from 4 s (384 k-points, light settings) to 6 s (972 k-points) on 4 vCPUs (AMD EPYC), summing to 26 s.", "LDA relaxation, 2 runs (6 atoms, 5 steps): 7 s (392 k-points) and 10 s (972 k-points) on 4 vCPUs (AMD EPYC).", "LDA single point with band energies (6 atoms, 490 k-points, bands at 233 k-points): 7 s on 4 vCPUs (AMD EPYC).", "Together these used 3.3 vCPU-minutes."]}}